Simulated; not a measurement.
{"material": "amorphous Y₀.₈Ti₀.₂O₁.₁₆N₀.₂₉ on GaN", "family": "amorphous insulators on GaN and silicon carbide", "design": {"channel": "GaN", "host": "Y", "guest": "Ti", "share": 0.2, "nitrogen": 0.2}, "what": "one cell of amorphous Y₀.₈Ti₀.₂O₁.₁₆N₀.₂₉", "formula": "Ti8Y32N12O46", "method": "Quenched from the melt with the learned potential PET-MAD, which also gave the vibrations, and relaxed with its cell in r²SCAN (our DFT code). The gap with vibrations is from one snapshot, so its difference from the gap at rest is noisy. A gap is at Γ. It passes over one filled level for every 20 anions, and up to as many empty ones that are spread over fewer than ten atoms. The optical permittivity is from r²SCAN in VASP.", "check_against_measurements": {"summary": "Barriers for holes were compared with 18 photoemission values from three groups, mostly of simple oxides on GaN. A change of insulator within one group's values was 0.63 eV off, against 1.03 eV for predicting no change, but among the metal oxides alone it was hardly better than predicting no change. Barriers for electrons failed the same check (1.6 eV off, no better than no change), and oxynitrides, the interface's own dipole and the other properties are unchecked.", "properties": {"barrier for holes": {"bar": "missed, with an error in a change of 0.63 eV, where 0.5 was allowed and predicting no change gives 1.03", "least_change_taken_as_resolved": "0.65 eV"}}, "failed": {"barrier for electrons": "an error in a change of 1.63 eV, against a bar of 0.50 and 1.60 for predicting no change"}}, "known_limit": "Against 12 measured cases on GaN and SiC, ten of this method's conduction edges were within about 0.8 eV, as often high as low. MgO's was about 3 eV too low, and that of an oxide of Al and Ti 1.5 eV too high. So a change in the barrier for electrons between insulators was no better than predicting none.", "caveats": ["By our own rule, a cell is partly crystallised if its cations' strongest Bragg peak is over half a perfect crystal's. Glassy ones have 0.15 to 0.4 of it, and some lie between.", "The hybrid's gaps of these glasses can miss those of real films by about 2 eV either way. Silica's is 9.9 eV against a measured 8.9 (Afanas'ev and Stesmans, 2000), and MgO's barriers on GaN are 2.3 eV for holes and 0.1 for electrons, against a measured 1.2 and 2.8 (Supardan and colleagues, 2019)."], "quench_ps": 13.8, "partly_crystallised": false, "density_g_cm3": 4.706, "optical_permittivity_zz": 4.438, "gap_ev": {"r2scan": 2.997, "hse06": 3.995, "dielectric_dependent_pbe0": 4.544, "dielectric_dependent_pbe0_with_vibrations": 4.412}, "cations": {"Ti": {"anions_around": 4.75, "median_bond_angstrom": 1.917}, "Y": {"anions_around": 6.281, "median_bond_angstrom": 2.311}}, "largest_force_left_ev_angstrom": 0.043, "structure_from_learned_potential": {"lattice_angstrom": [[11.337, 0.0, 0.0], [0.0, 11.337, 0.0], [0.0, 0.0, 11.337]], "sites_fractional": [["O", 0.2435, 0.4884, 0.8437], ["Y", 0.8379, 0.9562, 0.5744], ["N", 0.348, 0.4671, 0.5911], ["O", 0.0516, 0.278, 0.3083], ["Y", 0.7297, 0.3811, 0.4711], ["Y", 0.1024, 0.165, 0.4815], ["N", 0.6273, 0.8551, 0.89], ["Y", 0.1838, 0.3847, 0.1926], ["O", 0.9303, 0.5418, 0.503], ["O", 0.1415, 0.6253, 0.6097], ["Y", 0.1416, 0.6191, 0.9711], ["O", 0.9443, 0.6449, 0.0597], ["Y", 0.0689, 0.7845, 0.7342], ["O", 0.2393, 0.041, 0.4095], ["N", 0.1191, 0.5153, 0.3461], ["Ti", 0.1903, 0.9647, 0.2711], ["Y", 0.0495, 0.0049, 0.9984], ["Y", 0.6449, 0.093, 0.3109], ["N", 0.6706, 0.5477, 0.6324], ["Y", 0.3742, 0.1371, 0.0075], ["O", 0.3071, 0.2963, 0.3851], ["O", 0.2229, 0.8492, 0.6285], ["Y", 0.8647, 0.5824, 0.2274], ["Ti", 0.0727, 0.2626, 0.9279], ["N", 0.8777, 0.7396, 0.3359], ["O", 0.1241, 0.3656, 0.5322], ["O", 0.6927, 0.8205, 0.6199], ["O", 0.4358, 0.9933, 0.6101], ["O", 0.0748, 0.9547, 0.8161], ["Y", 0.2782, 0.3244, 0.719], ["Y", 0.5789, 0.9901, 0.7449], ["N", 0.294, 0.9899, 0.1394], ["Ti", 0.7091, 0.4562, 0.7577], ["N", 0.049, 0.0103, 0.2167], ["N", 0.0511, 0.3831, 0.0476], ["N", 0.2314, 0.7557, 0.879], ["O", 0.0733, 0.3104, 0.7696], ["O", 0.8657, 0.4171, 0.7708], ["O", 0.4659, 0.2264, 0.6698], ["Y", 0.3219, 0.6707, 0.2512], ["Y", 0.8805, 0.2107, 0.711], ["Y", 0.6058, 0.7053, 0.7566], ["Ti", 0.6586, 0.4982, 0.0277], ["O", 0.7004, 0.631, 0.1235], ["O", 0.0091, 0.6109, 0.8209], ["N", 0.5854, 0.2621, 0.3935], ["Y", 0.7889, 0.6797, 0.5155], ["O", 0.3812, 0.5101, 0.3485], ["Y", 0.3657, 0.8589, 0.4985], ["Y", 0.7058, 0.0364, 0.02], ["O", 0.5929, 0.4143, 0.8828], ["O", 0.5938, 0.1406, 0.8849], ["O", 0.4604, 0.7269, 0.3873], ["O", 0.5312, 0.4675, 0.1157], ["O", 0.859, 0.4036, 0.3118], ["O", 0.2679, 0.5511, 0.1048], ["O", 0.3963, 0.9914, 0.8683], ["Y", 0.0623, 0.6989, 0.4439], ["Ti", 0.0012, 0.4082, 0.408], ["O", 0.5314, 0.069, 0.1256], ["O", 0.2062, 0.8019, 0.3397], ["O", 0.6687, 0.5736, 0.3859], ["Ti", 0.4398, 0.9489, 0.1984], ["O", 0.6948, 0.8838, 0.1672], ["O", 0.7815, 0.4098, 0.0709], ["Y", 0.4655, 0.3565, 0.267], ["O", 0.6822, 0.3077, 0.6955], ["Ti", 0.5477, 0.2652, 0.7982], ["Y", 0.2494, 0.004, 0.7421], ["O", 0.8761, 0.9221, 0.0276], ["Y", 0.3922, 0.463, 0.9696], ["O", 0.242, 0.1613, 0.62], ["O", 0.7507, 0.0673, 0.7015], ["O", 0.979, 0.0857, 0.5965], ["Y", 0.4065, 0.1505, 0.4958], ["N", 0.9402, 0.1771, 0.9571], ["Y", 0.7727, 0.766, 0.9995], ["O", 0.7772, 0.1276, 0.1746], ["Y", 0.8747, 0.9203, 0.2468], ["O", 0.7332, 0.5887, 0.8907], ["O", 0.4527, 0.718, 0.6292], ["O", 0.3973, 0.2917, 0.8747], ["O", 0.1898, 0.1475, 0.9385], ["O", 0.3469, 0.3041, 0.1198], ["Y", 0.5004, 0.5775, 0.5033], ["Y", 0.9087, 0.2626, 0.1591], ["Y", 0.9134, 0.4917, 0.9432], ["Y", 0.0244, 0.4813, 0.669], ["O", 0.8996, 0.3116, 0.5341], ["Ti", 0.261, 0.4384, 0.4576], ["O", 0.4595, 0.6325, 0.8756], ["O", 0.7838, 0.0003, 0.3989], ["O", 0.9456, 0.7888, 0.5821], ["Y", 0.6131, 0.7378, 0.2626], ["Y", 0.3053, 0.6382, 0.7258], ["O", 0.4764, 0.99, 0.3571], ["Y", 0.4121, 0.8117, 0.9538], ["N", 0.4503, 0.7886, 0.1521]]}, "structure_after_r2scan": {"lattice_angstrom": [[11.43, -0.021, -0.021], [-0.021, 11.483, 0.094], [-0.021, 0.094, 11.109]], "sites_fractional": [["O", 0.2397, 0.4857, 0.8422], ["Y", 0.8401, 0.9549, 0.5825], ["N", 0.3496, 0.469, 0.5915], ["O", 0.0494, 0.2794, 0.3094], ["Y", 0.7315, 0.3794, 0.4739], ["Y", 0.1012, 0.1683, 0.4849], ["N", 0.6239, 0.8528, 0.8877], ["Y", 0.1848, 0.381, 0.1933], ["O", 0.9339, 0.5436, 0.5009], ["O", 0.1418, 0.6268, 0.6104], ["Y", 0.1414, 0.6148, 0.9727], ["O", 0.9389, 0.644, 0.063], ["Y", 0.0738, 0.7817, 0.7342], ["O", 0.2353, 0.0435, 0.4131], ["N", 0.1231, 0.5154, 0.3458], ["Ti", 0.1897, 0.9648, 0.2745], ["Y", 0.0456, 0.0079, 0.9965], ["Y", 0.6454, 0.0929, 0.313], ["N", 0.6718, 0.5453, 0.628], ["Y", 0.3736, 0.1396, 0.0056], ["O", 0.3068, 0.2982, 0.3851], ["O", 0.227, 0.8469, 0.6286], ["Y", 0.8521, 0.5826, 0.2333], ["Ti", 0.0693, 0.2626, 0.928], ["N", 0.8817, 0.7413, 0.3343], ["O", 0.1288, 0.3665, 0.5342], ["O", 0.6968, 0.8165, 0.6166], ["O", 0.4325, 0.9919, 0.6116], ["O", 0.0786, 0.9496, 0.8169], ["Y", 0.2748, 0.3244, 0.7171], ["Y", 0.5756, 0.993, 0.7478], ["N", 0.2959, 0.9995, 0.1463], ["Ti", 0.7104, 0.455, 0.7571], ["N", 0.0487, 0.0042, 0.2164], ["N", 0.048, 0.3809, 0.0482], ["N", 0.2339, 0.7481, 0.8809], ["O", 0.0724, 0.3102, 0.7678], ["O", 0.8659, 0.4177, 0.7733], ["O", 0.4671, 0.2263, 0.6646], ["Y", 0.3217, 0.6699, 0.25], ["Y", 0.8794, 0.2104, 0.717], ["Y", 0.6071, 0.7039, 0.7548], ["Ti", 0.6559, 0.5022, 0.0254], ["O", 0.6942, 0.6357, 0.1196], ["O", 0.009, 0.6104, 0.8214], ["N", 0.5874, 0.2609, 0.3926], ["Y", 0.7935, 0.6813, 0.5149], ["O", 0.3842, 0.5089, 0.3462], ["Y", 0.3695, 0.8553, 0.499], ["Y", 0.7096, 0.0398, 0.0175], ["O", 0.5933, 0.4133, 0.8806], ["O", 0.5898, 0.1425, 0.8843], ["O", 0.4597, 0.723, 0.3857], ["O", 0.53, 0.4684, 0.1147], ["O", 0.8601, 0.4033, 0.3126], ["O", 0.2686, 0.5464, 0.1058], ["O", 0.3947, 0.9904, 0.8713], ["Y", 0.0624, 0.6981, 0.4401], ["Ti", 0.0029, 0.4095, 0.4094], ["O", 0.5333, 0.0693, 0.1237], ["O", 0.2108, 0.8024, 0.3394], ["O", 0.6745, 0.5765, 0.3788], ["Ti", 0.4406, 0.9522, 0.1966], ["O", 0.6954, 0.8848, 0.1647], ["O", 0.7782, 0.4161, 0.0748], ["Y", 0.4659, 0.3555, 0.2664], ["O", 0.6859, 0.3068, 0.6928], ["Ti", 0.5474, 0.267, 0.7943], ["Y", 0.2511, 0.001, 0.7401], ["O", 0.874, 0.9256, 0.0245], ["Y", 0.391, 0.461, 0.969], ["O", 0.2423, 0.1607, 0.6232], ["O", 0.7529, 0.0628, 0.7125], ["O", 0.9765, 0.0888, 0.5999], ["Y", 0.4023, 0.1479, 0.494], ["N", 0.9357, 0.1776, 0.9505], ["Y", 0.7727, 0.7697, 0.9978], ["O", 0.7778, 0.1283, 0.1753], ["Y", 0.8726, 0.921, 0.2489], ["O", 0.7329, 0.589, 0.8864], ["O", 0.4543, 0.7148, 0.6276], ["O", 0.3977, 0.2936, 0.8713], ["O", 0.1867, 0.1503, 0.9424], ["O", 0.3473, 0.3042, 0.1177], ["Y", 0.503, 0.5747, 0.5013], ["Y", 0.9044, 0.2681, 0.1618], ["Y", 0.9114, 0.4958, 0.9467], ["Y", 0.0256, 0.4816, 0.6714], ["O", 0.9043, 0.3162, 0.5373], ["Ti", 0.263, 0.4407, 0.456], ["O", 0.4609, 0.6281, 0.875], ["O", 0.7819, 0.9981, 0.4034], ["O", 0.9474, 0.7893, 0.583], ["Y", 0.6096, 0.7408, 0.2591], ["Y", 0.3063, 0.6351, 0.7247], ["O", 0.4771, 0.9866, 0.3581], ["Y", 0.4139, 0.8073, 0.9499], ["N", 0.4465, 0.7925, 0.1501]]}, "run_times": ["r²SCAN and HSE06 on the channel's crystal in our DFT code (4 atoms): 11 s on 16 vCPUs (Intel Xeon).", "melt, quench and vibrations of the glass with PET-MAD, 6 runs (98 atoms): 692 to 1,966 s each on 4 vCPUs (AMD EPYC, Intel Xeon).", "r²SCAN relaxation of the glass in our DFT code, 6 runs (98 atoms): 188 to 644 s each on 16 vCPUs (Intel Xeon).", "levels of the glass in our DFT code, once with HSE06 and twice with dielectric-dependent PBE0, 6 runs (98 atoms): 347 to 699 s each on 16 vCPUs (Intel Xeon).", "melt and quench of the insulator on the channel with PET-MAD, 10 runs (284 atoms): 998 to 2,232 s each on 16 vCPUs (AMD EPYC).", "r²SCAN relaxation of the stack in our DFT code, 10 runs (374 atoms): 447 to 1,255 s each on 16 vCPUs (Intel Xeon)."]}